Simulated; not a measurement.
{"formula": "BiCuW2O8", "space_group": "P-1", "property": "point defect", "of": {"defect": "Eu on Bi's site"}, "method": {"name": "HSE06 supercell at one k-point, with the atoms held where r²SCAN left them after a search in PBEsol, and corrected for its size", "program": "VASP 6.6.1, with our DFT code for the band gap and the permittivities, and pydefect 0.10.1 for the correction", "known_error": "Levels of a 4f shell weren't checked against measurement, but in r²SCAN Eu's lay 1.1 and 2.9 eV nearer the valence band, in two crystals, than an empirical model of spectra puts them."}, "notes": ["Charges from 0 to −2 were calculated, in a supercell of 60 atoms whose images lie 9.5 Å apart. There, at one mean-value k-point, away from Γ, VASP relaxed ten defect structures with PBEsol, and then, with r²SCAN, the best at each charge that the defect held. A relaxation stops, often at its first step in the second functional, once it is predicted to gain under 4 meV more in the first or 8 meV in the second, and that gain is counted. One that runs out of steps may have up to 50 meV left. The size correction (after Kumagai and Oba) uses a static permittivity of 20 to 78 by axis.", "Where Eu has a partly filled d or f shell, its levels are less sure, since its structures and spins come from semilocal functionals, and a hybrid too can misplace such a shell. Spin–orbit coupling is left out, though it is strong in the f shell of Eu.", "Each charge's spin was set by Hund's rule. An electron that might trap itself beside it wasn't sought. Only the nearest neighbours are listed, so longer bonds may be left out.", "The remaining notes are on the crystal's structure and ground state.", "A measured crystal that otherwise matches it is reported with a distortion to a lower symmetry, which the calculated one lacks.", "r²SCAN binds monovalent Cu in oxides too weakly against divalent Cu and the metal, by about 0.1 eV for each Cu atom in our test against measurement. So it makes Cu₂O unstable against CuO and Cu, though the real one is stable.", "r²SCAN puts Cu's and Ag's filled d levels too high, so such a compound's gap is typically 0.8 to 1.5 eV too narrow, and can close.", "With spin–orbit coupling a gap in r²SCAN is usually too narrow, so it needn't be nearer the real one than the gap without."], "caution": "Some of these results are doubtful; see the notes after them.", "structure": {"cell": {"a": 5.01, "b": 6.052, "c": 6.161, "alpha": 109.45, "beta": 92.08, "gamma": 112.49}, "sites": [["Bi", "1a", 0, 0, 0], ["Cu", "1f", 0.5, 0, 0.5], ["W", "2i", 0.2443, 0.4767, 0.6667], ["O", "2i", 0.003, 0.254, 0.7759], ["O", "2i", 0.032, 0.6899, 0.6623], ["O", "2i", 0.4608, 0.2968, 0.5227], ["O", "2i", 0.4965, 0.7255, 0.9244]], "relaxed_in": "r²SCAN", "starting_structure": "a measured one from the Crystallography Open Database"}, "values": {"host_band_gap_eV": 2.35, "stable_charges": [0, -1], "further_charges_may_be_stable": true, "transition_levels": [{"charges": "0/-1", "above_valence_band_eV": null, "below_conduction_band_eV": null}]}, "ground_state": {"method": "r²SCAN", "program": "our DFT code", "energy_above_hull_meV_per_atom": 28, "magnetic_order": "none"}, "notes_on_the_results": {"notes": ["VASP then ran HSE06 on two of the defect's structures and on the perfect cell, with the atoms held. Those are the states that were stable in r²SCAN or might become so, with any other spin that lay lowest in PBEsol but that neither of the two could hold, and the hybrid hasn't tested any other charge. The valence-band top is the perfect cell's highest level, moved by r²SCAN's step from its k-point to the true top, and the gap of 2.3 eV is HSE06's by our DFT code. These values leave out spin–orbit coupling, which narrows the ground state's gap by 0.41 eV.", "As the Fermi level rises through the gap, the defect's charge goes from 0 to −1. (0/−1) isn't settled: at a charge of 0, a further hole may well be held like the one before it, but this method can't show by how much. It isn't known whether the defect can turn positive.", "Counting from the valence-band top, the study from r²SCAN's energies, in the same gap, has (0/−1) at 1.20 eV.", "At a charge of −1, with seven unpaired electrons and 96% of the atoms' spin on one Eu, it has 6 O at 2.41 Å, where Bi had 6 O at 2.35 to 2.38 Å.", "In HSE06 some of the charge is in a band at a charge of 0, so that state is left out.", "These further numbers aren't settled. A state at a charge of 0 isn't counted, since some of the charge is in a band. If it is counted, then by HSE06's own states, at 0 and −1, (0/−1) lies 12.79 eV inside the valence band. A level so far inside a band says little of the defect, since one of its two states is then far from the lowest at its charge. The energy of so spread an electron depends on the cell. At its one k-point, the perfect crystal's lowest empty level lies 0.00 eV above the conduction-band bottom, and the electron gains up to 0.16 eV by exchange with itself. The energy of so spread a hole depends on the cell. At its one k-point, the perfect crystal's highest filled level lies 0.05 eV below the valence-band top, and the hole gains up to 0.16 eV by exchange with itself.", "The remaining notes are on the crystal's structure and ground state.", "The crystal's relaxation began in space group P1 with 12 atoms in the primitive cell, and ended within 0.03 Å of the higher symmetry of space group P-1."]}, "run_times": {"this_property": ["Our DFT code, r²SCAN single point (12 atoms, 64 k-points): 11 s on 4 vCPUs (AMD EPYC).", "Our DFT code, r²SCAN single point (12 atoms, 240 k-points): 10 s on 16 vCPUs (AMD EPYC).", "Our DFT code, HSE06 single point with band energies (12 atoms, 120 k-points, bands at 5 k-points): 4.8 min on 16 vCPUs (AMD EPYC).", "Our DFT code, r²SCAN single point with band energies (12 atoms, 120 k-points, bands at 4 k-points): 25 s on 4 vCPUs (AMD EPYC).", "Our DFT code, r²SCAN DFPT Γ-point phonons, permittivity and Born charges with their ground state (12 atoms, 150 k-points, further k-points of its own for the field's response): 81 s on 16 vCPUs (AMD EPYC).", "pydefect, finite-size charge corrections, 10 runs: 1 to 3 s each on 4 vCPUs, summing to 22 s.", "Its runs, timed or not, include those on the perfect crystal, and the semilocal search for the defect's structures."]}}